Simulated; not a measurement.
{"formula": "C12H11Br2CuN3", "space_group": "P2_1", "property": "band gap and magnetic moments under pressure", "method": {"name": "r²SCAN+rVV10, from cells of slightly less and more volume with the shape and atoms relaxed, at 0 K", "program": "dft", "known_error": "In our tests of r²SCAN on nine mostly stiff crystals without moments, the gap's dE/d ln V was on average 1.0 eV from the measured one and its dE/dP 7 meV per GPa, though a soft crystal's error per GPa can be many times that, and those tests say nothing of a magnet's slopes."}, "notes": ["Its molecules, chains or layers are only weakly bound to one another, so the modulus, and any slope per GPa, is rough.", "The remaining notes are on the crystal's structure and ground state.", "r²SCAN binds monovalent Cu in halides too weakly against divalent Cu and the metal, by 0.3 to 0.5 eV for each Cu atom in our tests against measurement. So it makes the real CuCl, CuBr and CuI unstable, and halides with less Cu too stable.", "Without a U, the gap in r²SCAN+rVV10 of a compound with moments on an open d shell can be several times too narrow.", "r²SCAN+rVV10 can choose the wrong magnetic order, or give one to a crystal that really has none."], "caution": "Some of these results are doubtful; see the notes after them.", "structure": {"cell": {"a": 8.812, "b": 6.471, "c": 11.109, "beta": 90.22}, "sites": [["Cu", "2a", 0.1254, -0.0047, 0.4403], ["C", "2a", 0.0234, 0.6361, 0.9207], ["C", "2a", 0.0652, 0.1174, 0.1829], ["C", "2a", 0.1314, 0.4472, 0.7209], ["C", "2a", 0.1708, 0.562, 0.9226], ["C", "2a", 0.223, 0.2026, 0.1827], ["C", "2a", 0.2251, 0.4633, 0.8208], ["C", "2a", 0.2461, 0.9686, 0.7028], ["C", "2a", 0.343, 0.054, 0.2309], ["C", "2a", 0.3903, 0.9981, 0.7533], ["C", "2a", 0.4056, 0.0345, 0.5565], ["C", "2a", 0.4382, 0.0545, 0.4323], ["C", "2a", 0.4933, 0.0419, 0.6616], ["N", "2a", 0.0099, 0.0252, 0.2827], ["N", "2a", 0.2566, 0.9916, 0.5831], ["N", "2a", 0.3254, 0.0308, 0.3587], ["H", "2a", 0.0251, 0.2098, 0.0008], ["H", "2a", 0.1396, 0.9379, 0.7469], ["H", "2a", 0.1695, 0.3711, 0.6398], ["H", "2a", 0.2259, 0.3434, 0.2374], ["H", "2a", 0.2415, 0.5795, 1.002], ["H", "2a", 0.2518, 0.2447, 0.0906], ["H", "2a", 0.3376, 0.3967, 0.8176], ["H", "2a", 0.3305, 0.9025, 0.1871], ["H", "2a", 0.3866, 0.5732, 0.3321], ["H", "2a", 0.4559, 0.1146, 0.2096], ["H", "2a", 0.4473, 0.5881, 0.5993], ["Br", "2a", 0.0997, 0.5606, 0.4327], ["Br", "2a", 0.4339, 0.9902, 0.9197]], "relaxed_in": "r²SCAN+rVV10", "starting_structure": "a measured one from the Crystallography Open Database"}, "values": {"gap_slope_with_pressure_meV_per_GPa": -77.6, "gap_slope_with_log_volume_eV": 0.9, "least_direct_gap_slope_with_log_volume_eV": 0.81, "log_moment_slope_with_log_volume": null, "hydrostatic_bulk_modulus_GPa": 11.6}, "ground_state": {"method": "r²SCAN+rVV10", "program": "dft", "energy_above_hull_meV_per_atom": 281, "band_gap_eV": 1.39, "magnetic_order": "ferromagnetic", "kind_of_order_is_decided_in_this_method": false}, "notes_on_the_results": {"notes": ["With 2% less and more volume (steps of 0.02 in ln V), and the shape and atoms relaxed, in the same magnetic order, the pressure changes by +0.25 and −0.21 GPa, which is a bulk modulus of 11.6 GPa. Each 1% of volume changes a by 0.01%, b by 0.72% and c by 0.27%, and the angles too.", "The r²SCAN+rVV10 gap changes by −20 meV when squeezed and by +16 meV when stretched, so dE/d ln V is 0.90 eV and dE/dP is −77.6 meV per GPa.", "The least direct gap changes by −17 meV when squeezed and by +16 meV when stretched, so its dE/d ln V is 0.81 eV and its dE/dP is −69.7 meV per GPa.", "The moments are too weak for a slope, at 0.042 μB per atom. From the squeezed cell to the stretched one, the integral of the spin density's size is 0.042, 0.042 and 0.042 μB per atom.", "A slope of under 1 eV in the volume is within the method's error, so even its sign is unsure.", "The remaining notes are on the crystal's structure and ground state.", "The magnetic order is undecided, since the lowest states are too close to rank with confidence."]}, "run_times": {"this_property": ["r²SCAN+rVV10 relaxation in a fixed cell, 7 runs (58 atoms, 72 k-points, spin-polarised): from 74 s (1 step) to 6.5 min (11 steps) on 16 vCPUs (AMD EPYC), summing to 28 min.", "r²SCAN+rVV10 single point with band energies, 3 runs (58 atoms, 72 k-points, bands at 28 k-points, spin-polarised): 69 to 74 s each on 16 vCPUs (AMD EPYC), summing to 3.6 min.", "Together these used 8.5 vCPU-hours."]}}